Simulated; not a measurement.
{"formula": "ZrGe2", "space_group": "Cmcm", "property": "vacancy", "of": {"defect": "Zr vacancy", "charge": 0}, "method": {"name": "r²SCAN supercell, relaxed in a fixed cell", "program": "dft", "known_error": "In 25 pure metals the vacancy's energy was 0.3 eV from the measured one on average and up to 1.1 eV off; no alloy or metallic compound was checked, and of magnetic compounds only two oxides, whose O vacancies were 0.3 and 0.9 eV too high."}, "notes": ["It is in a supercell of 54 atoms that repeats every 9.5 Å.", "In the compound the chemical potential of Zr is at most its element's, and wherever it is lower, the vacancy costs less by as much."], "values": {"formation_energy_with_its_atom_put_in_its_element_eV": 3.11, "the_same_with_no_atom_moved_eV": 3.49, "element_as": "ω-Zr (space group P6/mmm, lower in r²SCAN than its usual form)", "change_of_net_moment_muB": 0.0}, "structure": {"cell": {"a": 3.815, "b": 15.235, "c": 3.77}, "sites": [["Zr", "4c", 0, 0.1062, 0.25], ["Ge", "4c", 0, 0.4425, 0.25], ["Ge", "4c", 0, 0.7496, 0.25]], "relaxed_in": "r²SCAN", "starting_structure": "a measured one from the Crystallography Open Database"}, "ground_state": {"method": "r²SCAN", "program": "dft", "energy_above_hull_meV_per_atom": 0, "magnetic_order": "none"}, "notes_on_the_results": {"notes": ["Relaxing moves the nearest atoms: 10 Ge by 0.11 Å inwards on average.", "A learned potential (PET-OMat) gave DFT its first guess, and found no other low minimum by pushing the atoms around this vacancy."]}, "run_times": {"this_property": ["The learned potential PET-OMat, relaxations of a supercell with a vacancy (53 atoms, 1 defect position): 26 s on 16 vCPUs (Intel Xeon).", "r²SCAN relaxation in a fixed cell, 2 runs (16 k-points): 3.9 min (53 atoms, 5 steps) and 5.0 min (54 atoms, 4 steps) on 16 vCPUs.", "r²SCAN single point, 4 runs (53 atoms): from 33 s (16 k-points) to 4.8 min (144 k-points) on 16 vCPUs, summing to 10 min.", "r²SCAN single point, 2 runs (6 atoms): 5 s (144 k-points) and 19 s (1,296 k-points) on 4 vCPUs (AMD EPYC).", "Together these used 5.3 vCPU-hours.", "Its runs, timed or not, include those on the perfect crystal, but not any shared ones behind its element's energy."]}}